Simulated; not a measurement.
{"formula": "Ba(ClO4)2·3H2O", "space_group": "P6_3/m", "property": "band gap", "method": {"name": "HSE06, without phonons or spin–orbit coupling, but for the values that name the coupling", "program": "dft"}, "structure": {"cell": {"a": 7.257, "c": 9.651}, "sites": [["Ba", "2b", 0, 0, 0], ["H", "6h", 0.0427, 0.3108, 0.25], ["H", "6h", 0.3991, 0.2004, 0.25], ["Cl", "4f", "1/3", "2/3", 0.0329], ["O", "4f", "1/3", "2/3", 0.6167], ["O", "6h", 0.2541, 0.0831, 0.25], ["O", "12i", 0.1762, 0.718, 0.0833]], "relaxed_in": "r²SCAN", "starting_structure": "a measured one from the Crystallography Open Database"}, "values": {"band_gap_eV": 7.71, "gap_type": "indirect", "valence_top_at": "M", "conduction_bottom_at": "Γ", "least_direct_gap_eV": 7.76, "least_direct_gap_at": "Γ", "band_gap_with_spin_orbit_eV": 7.71}, "ground_state": {"method": "r²SCAN", "program": "dft", "energy_above_hull_meV_per_atom": 47, "band_gap_eV": 6.44, "magnetic_order": "none"}, "notes_on_the_results": {"notes": ["Spin–orbit coupling doesn't change the gap in r²SCAN on this structure, and so is taken not to change HSE06's."], "on_the_method": {"known_error": "In our tests on 19 crystals other than halides to which it gave over 6 eV, HSE06 missed the measured gap, mostly an edge of absorption, by 0.65 eV on average, and was usually too narrow."}}, "run_times": {"this_property": ["HSE06 single point with band energies (40 atoms, 18 k-points, bands at 2 k-points): 33 s on 16 vCPUs (AMD EPYC).", "r²SCAN+SOC single point with band energies (40 atoms, 48 k-points, with a search for the band edges over many further k-points): 22 s on 16 vCPUs (AMD EPYC).", "Together these used 15 vCPU-minutes.", "Of these, the runs added for a study of the band edges with spin–orbit coupling (methods run: r²SCAN+SOC) used 5.9 vCPU-minutes.", "A calculation may also rest on runs that weren't added for it."]}}